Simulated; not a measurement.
{"formula": "La3FeSb", "space_group": "Pm-3m", "property": "optical response and colour of a metal", "method": {"name": "r²SCAN+rVV10", "program": "dft", "known_error": "In our tests on 21 metals, its reflectance near 633 nm missed the measured one by 4 percentage points in the median, but by 19 to 28 in copper, TiN and AuAl₂, and in an earlier test by 38 in VN."}, "notes": ["The spectrum is that of independent particles, without local fields or spin–orbit coupling. The free electrons' damping isn't calculated, but taken as 0.1 eV. The transitions between bands are smeared by 0.1 eV, and their lifetimes, which would smooth peaks and dips, are left out.", "A reflectance is a flat surface's at normal incidence, and the colour is that of its mirror reflection in daylight. They and ε are means over polarisations. The film is free-standing and has that mean ε, and the sunlight is AM1.5G. The sphere is far smaller than the wavelength, and a value for a range is a mean over photon energy. The dip is the lowest clear local minimum from 390 to 750 nm, and its place is only rough.", "r²SCAN+rVV10 misplaces the f levels of La, so the transitions from or to them are unreliable.", "The lowest plasmon is taken as the first energy at which ε₁ rises through zero with an ε₂ under 2, or under 5 if that zero is sharp. The strongest peak of energy loss can lie far higher. Over 8 eV ε₁ often grazes zero, so the plasmon can be many eV wide, and another zero could have counted. Its energy hasn't been tested against measurement.", "The remaining notes are on the crystal's structure and ground state.", "r²SCAN puts the magnetic metals Cr, Fe and Co too low in energy beside many of their compounds, so one that has been made can seem unstable, most of all where that element is among its competing phases."], "structure": {"cell": {"a": 5.192}, "sites": [["La", "3c", 0, 0.5, 0.5], ["Fe", "1b", 0.5, 0.5, 0.5], ["Sb", "1a", 0, 0, 0]], "relaxed_in": "r²SCAN+rVV10", "starting_structure": "a calculated one from the Alexandria database"}, "values": {"unscreened_plasma_energy_of_free_electrons_eV": 4.73, "lowest_plasmon_eV": 10.2, "interband_onset_eV": null, "reflectance_percent": {"450 nm": 46, "550 nm": 49, "633 nm": 47, "650 nm": 45}, "permittivity_at_633_nm": {"ε1": 9.4, "ε2": 18}, "dip_in_reflectance": {"wavelength_nm": 720, "reflectance_percent": 43}, "interband_ε2": {"0.5 eV": 36, "0.75 eV": 18, "1 eV": 14, "1.25 eV": 16, "1.5 eV": 15, "2 eV": 19, "3 eV": 20, "5 eV": 9.0}, "colour_CIELAB": {"L*": 75, "a*": -1, "b*": 2, "C*": 2}, "sunlight_absorbed_by_an_opaque_piece_percent": 48, "daylight_through_a_10_nm_film_percent": 24, "absorption_of_a_small_sphere_in_water_um2_per_um3": {"400 to 700 nm": 12, "700 to 1350 nm": 7.6}, "mean_interband_ε2_from_800_to_2500_nm": 18}, "ground_state": {"method": "r²SCAN+rVV10", "program": "dft", "energy_above_hull_meV_per_atom": 174, "magnetic_order": "none"}, "notes_on_the_results": {"notes": ["The mean ε₁ first rises through zero at 1.13 eV, but with an ε₂ of 16 that is too damped to count as a plasmon. The lowest zero that is sharp, or has little loss, is the plasmon at 10.20 eV.", "Up to 8 eV, the mean ε₂ of the transitions between bands has local peaks of 36 at 0.5 eV, 20 at 2.1 eV and 22 at 3.1 eV. It is already over 1 at 0.3 eV, the lowest energy that is looked at, so no onset is given. A clear window, in which it stays under 1 just above the plasmon, is looked for only where the plasmon lies under 5 eV.", "The absorption of a small sphere of it in water has no strong, clear peak between 0.5 and 5 eV, but rises to 50 μm² per μm³ by 5 eV. The sphere's plasmon needs ε₁ near −3.5 and a small ε₂."]}, "run_times": {"this_property": ["r²SCAN+rVV10 single point with independent-particle optics (5 atoms, 500 k-points, 113 bands, k·p interpolation between the k-points): 46 s on 4 vCPUs (AMD EPYC)."]}}